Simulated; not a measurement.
{"formula": "Ag4HgGe2S7", "space_group": "Cc", "property": "quasiparticle band gap", "method": {"name": "G₀W₀ from r²SCAN with the DFT code's correction for the incomplete basis, without phonons or spin–orbit coupling, but for the values that name the coupling", "program": "The DFT code, with the basis correction from", "known_error": "In our tests on 29 compounds of Ag, G₀W₀ from r²SCAN with the basis correction and the self-energy's diagonal alone missed 16 measured band gaps by 0.2 eV on average (by 7% in the median) and by 0.4 at worst, and was too wide in 4 and too narrow in 12. It lay from 0.27 eV below to 0.70 eV above the 13 measured optical gaps, which excitons can lower, and differed from them by 9% in the median. Spin–orbit coupling was included in those tests."}, "notes": ["For the gap with spin–orbit coupling, each band edge is moved as the coupling moves it in r²SCAN.", "Excitons absorb light below this gap: by some tens of meV in a covalent semiconductor, by up to several tenths of an eV in an oxide, and by 1 to 4 eV where molecular ions or separate groups, such as NO₂⁻ or VO₄³⁻, hold them.", "Coordinates of k are in the reciprocal axes of the conventional cell."], "caution": "Some of these results are doubtful; see the notes after them.", "structure": {"cell": {"a": 17.621, "b": 6.818, "c": 10.585, "beta": 92.79}, "sites": [["Ag", "4a", 0, 0.1067, 0], ["Ag", "4a", 0.0644, 0.2815, 0.3645], ["Ag", "4a", 0.2144, 0.3136, 0.0716], ["Ag", "4a", 0.2775, 0.1711, 0.4555], ["Hg", "4a", 0.4293, 0.1648, 0.186], ["Ge", "4a", 0.1385, 0.179, 0.7119], ["Ge", "4a", 0.3487, 0.3291, 0.7844], ["S", "4a", 0.0495, 0.3299, 0.8215], ["S", "4a", 0.1074, 0.1254, 0.1683], ["S", "4a", 0.1638, 0.3384, 0.5404], ["S", "4a", 0.2439, 0.1703, 0.8556], ["S", "4a", 0.3147, 0.3594, 0.2522], ["S", "4a", 0.3902, 0.1855, 0.6122], ["S", "4a", 0.4342, 0.2882, 0.9418]], "relaxed_in": "r²SCAN", "starting_structure": "a calculated one from the Materials Project"}, "values": {"band_gap_eV": 1.83, "gap_type": "indirect, but nearly direct", "valence_top_at": "zone-boundary point k = (0.5, 0.5, 0)", "conduction_bottom_at": "Γ", "least_direct_gap_eV": 1.85, "least_direct_gap_at": "Γ", "numerical_error_eV": 0.25, "quasiparticle_weight_at_valence_top": 0.75, "quasiparticle_weight_at_conduction_bottom": 0.79, "gap_between_the_same_states_in_r²SCAN_eV": 0.94, "gap_between_the_same_states_with_bare_exchange_eV": 7.8, "band_gap_with_spin_orbit_eV": 1.82, "least_direct_gap_with_spin_orbit_eV": 1.83}, "ground_state": {"method": "r²SCAN", "program": "dft", "energy_above_hull_meV_per_atom": 3, "band_gap_eV": 0.92, "band_gap_with_spin_orbit_eV": 0.91, "magnetic_order": "none"}, "notes_on_the_results": {"notes": ["Other k-points, in another valley or along a flat band, lie so near an edge in energy that whether the gap is direct is too close to tell. Taken at face value, the valence band is 0.03 eV lower at Γ than at the zone-boundary point k = (0.5, 0.5, 0).", "On 32 k-points, with the screening and the empty bands cut off at 100 eV, G₀W₀'s gap is an unconverged 1.55 eV between the final edge states. Extrapolating the mesh, from 12 and 32 points, changes that by +0.02 eV. The DFT code's own correction for the incomplete basis, taken from two further runs on 12 k-points, one without it and one with it and with the program's own choice of bands and screening cutoff, changes it by +0.26 eV. The numerical error is about ±0.25 eV, mostly from the basis. The basis's share of that error isn't measured for this crystal, but is taken as 40% of the correction, and at least 0.25 eV.", "The compact d levels of Ag converge very slowly with the basis in GW, so where they form a band edge, the gap rests on the DFT code's correction for that basis, and may be off by a few tenths of an eV.", "Spin–orbit coupling changes r²SCAN's gap by under 0.02 eV.", "As is usual, this G₀W₀ takes only the self-energy's diagonal, and linearises the quasiparticle equation. The weights Z are from the runs without the basis correction.", "The DFT code gives the quasiparticle levels and their correction for the basis, and our own scripts extrapolate them in k-points and interpolate them onto a denser mesh of k-points."]}, "run_times": {"this_property": ["G₀W₀@r²SCAN quasiparticle energies with their ground state (28 atoms, 6 k-points, 1,608 bands, 100 eV screening cutoff): 73 s on 16 vCPUs (AMD EPYC).", "G₀W₀@r²SCAN quasiparticle energies with their ground state, 2 runs (28 atoms, 1,608 bands, 100 eV screening cutoff): 36 s (12 k-points) and 6.7 min (32 k-points) on 60 vCPUs.", "r²SCAN single point with band energies, 3 runs (28 atoms, 45 k-points): from 19 s (bands at 1 k-point) to 20 s (bands at 4 k-points) on 16 vCPUs (AMD EPYC), summing to 59 s.", "G₀W₀@r²SCAN quasiparticle energies without the basis correction, with their ground state (28 atoms, 12 k-points, 1,608 bands, 100 eV screening cutoff): 4.9 min on 16 vCPUs (Intel Xeon).", "G₀W₀@r²SCAN quasiparticle energies with the basis correction, with their ground state (28 atoms, 12 k-points, 955 bands, 100 eV screening cutoff): 3.1 min on 16 vCPUs (Intel Xeon).", "r²SCAN+SOC single point with band energies (28 atoms, 24 k-points, with a search for the band edges over many further k-points): 73 s on 16 vCPUs (AMD EPYC).", "Together these used 10 vCPU-hours."]}}